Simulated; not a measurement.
{"formula": "CeIr2Si", "space_group": "I4_1/amd", "property": "orbital make-up of the electronic states", "method": {"name": "r²SCAN, with Löwdin's projections of the states", "program": "our DFT code", "known_error": "In our tests on 61 crystals, our DFT code and VASP agreed within 0.05 eV on a centre and 1 point on a share nine times in ten, but another choice of orbitals often changes a share by 10 to 60% of itself, and typically moves a centre by 0.1 eV, or by 0.3 for an early metal's d and 0.7 for a metal's p."}, "notes": ["Our DFT code projects the states on free atoms' orbitals, made orthogonal by Löwdin's method, and our own script averages over energy, so counts and shares are approximate.", "A shell's centre is the mean energy of the middle 80% of its filled states, over all its element's atoms, and its marks are the means around their 10% and 90% points. Its count includes its share of the bonds, so a formally empty shell has one too.", "Energies are from the Fermi level, and states are counted down to −12 eV, or −17 for Ce 5d and Si 3p. A shell may have gaps between its marks, so its centre is a mean and needn't be a level. Weight in a distant band can pull a mark far out, and the centre too.", "Densities of states are of both spins, and are converged to about 5%, except beside narrow peaks and in dips. Those at the Fermi level are averaged over about 0.1 eV, so beside a steep edge they take in its tail.", "The rest of the states lies in shells that aren't named, such as most elements' outer s, or in no orbital, as between the atoms. Most metals' empty p shells aren't projected on, so their neighbours' counts and shares take in part of that weight.", "The d shell of Ce is wide enough to take in part of the neighbours' states, so its weight in the filled states and at the Fermi level can be too high.", "These states are calculated without spin–orbit coupling, which would split Ce 4f and Ir 5d.", "The remaining notes are on the crystal's structure and ground state.", "r²SCAN leaves the 4f electron of trivalent Ce at the Fermi level, which can make an insulator a metal. A partly filled 4f shell has several states in r²SCAN, and a calculation can end in one that is up to 0.1 eV per atom above the lowest.", "r²SCAN can give a metal moments that are too large, or that the real one lacks, and can choose the wrong order."], "caution": "The crystal's structure or ground state is in some doubt; see the notes after the results.", "values": {"filled_shells": {"Ce 5d": {"electrons_per_atom": 2.2, "centre_eV": -3.05, "lower_mark_eV": -6.6, "upper_mark_eV": -0.7}, "Ce 4f": {"electrons_per_atom": 1.1, "centre_eV": -0.64, "lower_mark_eV": -2.8, "upper_mark_eV": -0.1}, "Ir 5d": {"electrons_per_atom": 8.0, "centre_eV": -3.15, "lower_mark_eV": -5.4, "upper_mark_eV": -1.3}, "Si 3p": {"electrons_per_atom": 2.7, "centre_eV": -4.26, "lower_mark_eV": -6.4, "upper_mark_eV": -1.3}}, "states_at_the_fermi_level_per_eV_per_atom": 0.71, "mean_states_per_eV_per_atom_in_ranges_from_the_fermi_level": {"−1.5 to 0 eV": 0.72, "−0.3 to 0 eV": 0.8, "0 to 0.3 eV": 0.6, "0 to 1.5 eV": 2.22}, "shares_at_the_fermi_level_percent": {"Ce 4f": 67, "Ir 5d": 15, "Ce 5d": 8, "Si 3p": 4, "the rest": 6}, "states_at_the_fermi_level_per_eV_per_atom_of_its_element": {"Ce 5d": 0.23, "Ce 4f": 1.91, "Ir 5d": 0.22, "Si 3p": 0.13}}, "structure": {"origin_choice": 2, "cell": {"a": 4.064, "c": 35.598}, "sites": [["Ce", "8e", 0, 0.25, 0.0504], ["Ir", "4a", 0, 0.75, 0.125], ["Ir", "4b", 0, 0.25, 0.375], ["Ir", "8e", 0, 0.25, 0.2274], ["Si", "8e", 0, 0.25, 0.1609]], "relaxed_in": "r²SCAN", "starting_structure": "a measured one from the Crystallography Open Database"}, "ground_state": {"method": "r²SCAN", "program": "our DFT code", "energy_above_hull_meV_per_atom": 0, "magnetic_order": "antiferromagnetic", "kind_of_order_is_decided_in_this_method": false}, "notes_on_the_results": {"notes": ["Within 1.5 eV of the Fermi level the density of states, per eV and atom and averaged over about 0.1 eV, is highest (4.92) at +1.30 eV. It stays above half of that from +1.02 to +1.48 eV. Within 1.5 eV of the Fermi level it is lowest (0.37) at −0.55 eV.", "The remaining notes are on the crystal's structure and ground state.", "The magnetic order is undecided, since the lowest states are too close to rank with confidence."]}, "run_times": {"this_property": ["Our DFT code, r²SCAN single point with density of states (16 atoms, 9×9×9 k-mesh, 16×16×16 k-mesh for the density of states, spin-polarised): 7.8 min on 16 vCPUs (AMD EPYC)."]}}